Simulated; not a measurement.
{"property": "binding energies and charge levels of a defect pair", "host": "β-Si₃N₄", "formula": "Si3N4", "space_group": "P6_3/m", "defect": "Ge on a site of Si next to O on a site of N", "symbol": "Ge_Si–O_N", "method": "The defects' values and the gaps are calculated by DFT, and not measured. The main ones are the hybrid HSE06's, with PBE0's and r²SCAN's beside them where those were obtained. The program is the DFT code, a plane-wave PAW code, at 420 eV, with one mean-value k-point in each supercell. In every functional the cell is held at r²SCAN's lattice, and the host's sites and the distances between them are r²SCAN's. At each charge r²SCAN relaxed many starts in the small cell (sites, bonds made or broken, spins and random moves), and the best of those in the main cell. HSE06 then relaxed the best few at the charges that might be stable, with further starts where a carrier might settle on one atom. PBE0, whose gap is wider, relaxed HSE06's lowest states again. Charged cells have Kumagai and Oba's correction (Phys. Rev. B 89, 195205), by our own code, with the static permittivity. Band edges are the perfect crystal's in the same functional, a hybrid's from a coarse mesh plus r²SCAN's change to a fine one, and they aren't shifted to the measured gap. As a check of the size, r²SCAN's lowest structures were relaxed again in the large cell. There is no spin–orbit coupling, dispersion term or vibrational energy. Each run's spin is collinear and fixed. Open shells with no net spin were tried only on dangling bonds in a covalent crystal, or where some moments had turned over by themselves. Holes on separate anions were mostly tried only with parallel spins, so their net spin is undecided.", "known_error": "Against 60 measured levels of pairs, most of them in Si and none a deep one in an oxide, this method's HSE06 missed by 0.09 eV on average and by at most 0.42, so close levels or spins may be in the wrong order, and 14 of the 60 came out metastable or at or beyond a band's edge. Against 18 measured binding energies HSE06 missed by 0.21 eV on average and by at most 0.74, nearly always binding too strongly. Other functionals' values weren't checked against measurements. Levels in wide-gap oxides and nitrides are probably less sure, since they move with the share of exact exchange. The large cell moved about 95% of r²SCAN's levels and bindings by 0.09 eV or less, though it tends to move a layered host's further. Searching 61 defects again, with three times the random moves, found a lower state in HSE06 for 5 of them, by 0.2 to 0.5 eV, and at 7 of 183 stable charges.", "definitions": "The two parts are nearest neighbours of their kinds of site, and an interstitial lies beside its partner or on an atom beside it. A binding energy is the separate parts' energy less the pair's, so it's positive where they attract. At a fixed charge the parts share it in the cheapest way that their counted states allow, which may leave a hole (h⁺) or an electron (e⁻) to the crystal. At a given Fermi level each has its own stable charge, and electrons come and go at that level. A neutral defect is the lowest of its neutral state and its charged ones with their carriers given to the crystal, at the band's edge or self-trapped. Each charge has the lowest sites, shape and spin that were found for it, so a level may join states on unlike sites. Levels are thermodynamic. Stable charges, structures and unlabelled values are HSE06's. A level at or just beyond an edge is of a localised state, and may lie inside the real gap, above all where HSE06's is too narrow. Another functional's values are for the same charges, from its own valence band, and may lie outside its own gap. They're left out where no such state was obtained in it, or its lowest isn't counted. A state isn't counted if a carrier has over 30% of its weight spread on the far half of the atoms, so shallow, hydrogen-like levels are missing, and such a donor or acceptor shows as charged across the gap. Nor is one in which the host breaks down at an extreme charge, by joining its anions with more holes than the parts bring or by further atoms leaving their sites, though most that have a milder charge's shape do count, as do most pairs with v_O at +2. Such states weren't searched in full. A state's energy is its cell's less the perfect cell's, with its electrons exchanged at the valence band's top and no reservoir for its atoms. Its nearest atoms are in Å from its middle. An atom's moment is the spin in its share of the cell, which can be a neighbour's dangling bond's. A small v is a vacancy.", "notes_with_values_in_HSE06_unless_they_name_another_method": ["Some of these results are doubtful; see the notes after them."], "band_gap_eV": {"HSE06": 5.78, "PBE0": 6.54, "r2SCAN": 4.99}, "binding_energies": {"at_fixed_charge": [{"reaction": "Ge_Si(0) + O_N(+1) → Ge_Si–O_N(+1)", "binding_eV": {"HSE06": 0.06, "PBE0": 0.06, "r2SCAN": 0.06, "r2SCAN_in_the_large_cell": 0.07}}, {"reaction": "Ge_Si(0) + O_N(-1) → Ge_Si–O_N(-1)", "binding_eV": {"HSE06": 2.01, "PBE0": 2.02, "r2SCAN": 2.13, "r2SCAN_in_the_large_cell": 2.14}}, {"reaction": "Ge_Si(-2) + O_N(-1) → Ge_Si–O_N(-3)", "binding_eV": {"HSE06": 0.23, "PBE0": 0.23, "r2SCAN": 0.18, "r2SCAN_in_the_large_cell": 0.16}}], "by_fermi_level_in_HSE06": [{"fermi_level": "the valence band's top", "reaction": "Ge_Si(0) + O_N(+1) → Ge_Si–O_N(+1)", "binding_eV": {"HSE06": 0.06}}, {"fermi_level": "mid-gap", "reaction": "Ge_Si(0) + O_N(+1) → Ge_Si–O_N(+1)", "binding_eV": {"HSE06": 0.06}}, {"fermi_level": "the conduction band's bottom", "reaction": "Ge_Si(-2) + O_N(-3) → Ge_Si–O_N(-3) + 2 e⁻", "binding_eV": {"HSE06": -0.96}}], "between_neutral_defects_in_HSE06": {"binding_eV": {"HSE06": 0.93}, "with_their_carriers_in_the_crystal": []}, "further_apart_in_r2SCAN": {"charge": 1, "about": "Some pairings beyond nearest neighbours, on the nearest pair's kinds of site, each relaxed once at its spin, with no search. A negative energy means that it's bound more strongly.", "pairings": [{"sites_apart_Å": 3.38, "energy_above_the_nearest_pair_eV": {"r2SCAN": 0.08}}, {"sites_apart_Å": 3.91, "energy_above_the_nearest_pair_eV": {"r2SCAN": 0.06}}]}}, "stable_charges_in_HSE06": [1, -1, -3], "charge_transition_levels": [{"transition": "(+1/-1)", "above_valence_band_eV": {"HSE06": 2.97, "PBE0": 3.36, "r2SCAN": 2.29, "r2SCAN_in_the_large_cell": 2.28}, "below_conduction_band_in_HSE06_eV": 2.8}, {"transition": "(-1/-3)", "above_valence_band_eV": {"HSE06": 5.64, "PBE0": 6.03, "r2SCAN": 5.01, "r2SCAN_in_the_large_cell": 5.02}, "below_conduction_band_in_HSE06_eV": 0.14}], "levels_of_metastable_charges_between": [{"transition": "(+1/0)", "above_valence_band_eV": {"HSE06": 3.28, "r2SCAN": 2.53}, "below_conduction_band_in_HSE06_eV": 2.5}, {"transition": "(0/-1)", "above_valence_band_eV": {"HSE06": 2.67, "r2SCAN": 2.04}, "below_conduction_band_in_HSE06_eV": 3.11}, {"transition": "(-2/-3)", "above_valence_band_eV": {"HSE06": 5.31, "r2SCAN": 4.76}, "below_conduction_band_in_HSE06_eV": 0.46}], "parts_alone": {"Ge_Si": {"stable_charges_in_HSE06": [0, -2], "charge_transition_levels": [{"transition": "(0/-2)", "above_valence_band_eV": {"HSE06": 4.74, "PBE0": 5.13, "r2SCAN": 4.03, "r2SCAN_in_the_large_cell": 4.03}, "below_conduction_band_in_HSE06_eV": 1.03}], "levels_of_metastable_charges_between": [{"transition": "(0/-1)", "above_valence_band_eV": {"HSE06": 5.65, "r2SCAN": 4.94}, "below_conduction_band_in_HSE06_eV": 0.13}, {"transition": "(-1/-2)", "above_valence_band_eV": {"HSE06": 3.84, "r2SCAN": 3.12}, "below_conduction_band_in_HSE06_eV": 1.94}]}, "O_N": {"stable_charges_in_HSE06": [1, -1, -3], "charge_transition_levels": [{"transition": "(+1/-1)", "above_valence_band_eV": {"HSE06": 3.95, "PBE0": 4.34, "r2SCAN": 3.32, "r2SCAN_in_the_large_cell": 3.32}, "below_conduction_band_in_HSE06_eV": 1.83}, {"transition": "(-1/-3)", "above_valence_band_eV": {"HSE06": 5.18, "PBE0": 5.57, "r2SCAN": 4.53, "r2SCAN_in_the_large_cell": 4.54}, "below_conduction_band_in_HSE06_eV": 0.59}], "levels_of_metastable_charges_between": [{"transition": "(+1/0)", "above_valence_band_eV": {"HSE06": 4.14, "PBE0": 4.53, "r2SCAN": 3.44, "r2SCAN_in_the_large_cell": 3.43}, "below_conduction_band_in_HSE06_eV": 1.63}, {"transition": "(0/-1)", "above_valence_band_eV": {"HSE06": 3.75, "PBE0": 4.14, "r2SCAN": 3.21, "r2SCAN_in_the_large_cell": 3.21}, "below_conduction_band_in_HSE06_eV": 2.02}, {"transition": "(-2/-3)", "above_valence_band_eV": {"HSE06": 4.42, "r2SCAN": 3.74}, "below_conduction_band_in_HSE06_eV": 1.36}]}}, "states": [{"method": "HSE06", "charge": 1, "stable_for_fermi_levels_eV": [0.0, 2.97], "net_spin_μB": 0, "structure": "One Ge lies on a 4-fold site of Si, with 3 N at 1.79 Å and 1 O at 1.93 Å. One O lies on a 3-fold site of N, with 2 Si at 1.76 to 1.77 Å and 1 Ge at 1.93 Å. Those two atoms are 1.93 Å apart.", "energy_eV": {"HSE06": -3841.619}, "of_which_Kumagai_Oba_correction_eV": 0.261, "nearest_atoms": ["Ge -0.76 0.59 0.00", "O 0.76 -0.59 0.00", "Si 2.36 0.16 0.00", "Si 0.49 -2.33 0.00", "N -0.70 1.50 -1.53", "N -0.70 1.50 1.53", "N -2.12 -0.58 0.00"]}, {"method": "HSE06", "charge": 0, "stable_for_fermi_levels_eV": null, "net_spin_μB": 1, "structure": "One O lies on a 3-fold site of N, with 2 Si at 1.64 Å. One Ge lies between the sites, with 3 N at 1.84 to 1.86 Å. A 4-fold site of Si is empty, 1.94 Å from the O and 1.28 Å from the Ge. Those two atoms are 3.21 Å apart. Its largest moments, in μB, are 0.52 on Ge and 0.13 on N.", "energy_eV": {"HSE06": -3838.341}, "of_which_Kumagai_Oba_correction_eV": 0}, {"method": "HSE06", "charge": -1, "stable_for_fermi_levels_eV": [2.97, 5.64], "net_spin_μB": 0, "structure": "One O lies on a 3-fold site of N, with 2 Si at 1.63 Å. One Ge lies between the sites, with 3 N at 1.94 to 2.01 Å. A 4-fold site of Si is empty, 1.95 Å from the O and 1.65 Å from the Ge. Those two atoms are 3.58 Å apart.", "energy_eV": {"HSE06": -3835.674}, "of_which_Kumagai_Oba_correction_eV": 0.176, "nearest_atoms": ["O -1.52 1.03 0.00", "Ge 1.50 -0.89 0.00", "Si -1.16 2.62 0.00", "Si -2.95 0.24 0.00", "N 0.18 -1.20 -1.49", "N 0.18 -1.20 1.49", "N 1.45 1.05 0.00"]}, {"method": "HSE06", "charge": -2, "stable_for_fermi_levels_eV": null, "net_spin_μB": 1, "structure": "One O lies on a 3-fold site of N, with 2 Si at 1.63 Å. One Ge lies between the sites, with 2 N at 1.98 to 2.06 Å. A 4-fold site of Si is empty, 1.96 Å from the O and 1.87 Å from the Ge. Those two atoms are 3.79 Å apart. Its largest moments, in μB, are 0.50 on Ge.", "energy_eV": {"HSE06": -3829.712}, "of_which_Kumagai_Oba_correction_eV": 0.762}, {"method": "HSE06", "charge": -3, "stable_for_fermi_levels_eV": [5.64, 5.78], "net_spin_μB": 0, "structure": "One Si lies between the sites, with 1 O at 1.63 Å and 3 N at 1.73 to 1.75 Å. One O lies between the sites, with 2 Si at 1.63 to 1.78 Å. One Ge lies on a 4-fold site of Si, with 3 N at 1.85 to 1.92 Å and 1 Si at 2.48 Å. A 4-fold site of Si is empty, 1.04 Å from the Si, 2.68 Å from the O and 3.29 Å from the Ge. A 3-fold site of N is empty, 2.54 Å from the Si, 1.95 Å from the O and 1.66 Å from the Ge. The two empty sites are 3.30 Å apart. Of the host's other atoms, these have drawn together: Si–Si from 3.05 to 2.44 Å.", "energy_eV": {"HSE06": -3824.398}, "of_which_Kumagai_Oba_correction_eV": 1.679, "nearest_atoms": ["Si -0.89 -0.55 0.30", "O -0.72 1.08 0.30", "Ge 1.38 0.18 -1.19", "Si 0.79 2.01 0.37", "N -0.14 -1.00 -1.18", "Si 1.33 0.16 1.87", "N -2.60 -0.82 0.31", "N -0.09 -0.93 1.80", "N -1.18 -3.36 0.30", "N 1.29 0.97 -2.86", "N 2.72 -1.13 -1.21"], "next_state_found": {"method": "HSE06", "higher_by_eV": {"HSE06": 0.27}, "net_spin_μB": 0, "structure": "One O lies between the sites, with 1 Si at 1.62 Å and 1 Ge at 1.92 Å. One Ge lies 0.75 Å from a 4-fold site of Si, with 1 O at 1.92 Å, 3 N at 2.06 to 2.16 Å and 2 Si at 2.44 Å. A 3-fold site of N is empty, 2.05 Å from the O and 1.04 Å from the Ge. Those two atoms are 1.92 Å apart. Of the host's other atoms, these have drawn apart: Si–N from 1.73 to 2.76 Å."}}, {"method": "HSE06", "charge": -4, "stable_for_fermi_levels_eV": null, "net_spin_μB": 1, "structure": "One Si lies between the sites, with 1 O at 1.64 Å and 3 N at 1.72 to 1.76 Å. One O lies between the sites, with 2 Si at 1.64 to 1.80 Å. One Ge lies on a 4-fold site of Si, with 3 N at 1.89 to 1.94 Å and 1 Si at 2.45 Å. A 3-fold site of N is empty, 2.52 Å from the Si, 1.96 Å from the O and 1.54 Å from the Ge. A 4-fold site of Si is empty, 1.04 Å from the Si, 2.68 Å from the O and 3.20 Å from the Ge. The two empty sites are 3.30 Å apart. Of the host's other atoms, these have drawn together: Si–Si from 3.05 to 2.43 Å. Its largest moments, in μB, are 0.22 on Si, 0.17 on Si and 0.16 on Ge.", "energy_eV": {"HSE06": -3818.322}, "of_which_Kumagai_Oba_correction_eV": 3.051}, {"method": "HSE06", "charge": -5, "stable_for_fermi_levels_eV": null, "net_spin_μB": 0, "structure": "One Si lies between the sites, with 1 O at 1.62 Å and 3 N at 1.75 to 1.80 Å. One O lies between the sites, with 1 Si at 1.62 Å and 1 Ge at 2.00 Å. One Ge lies 0.74 Å from a 4-fold site of Si, with 1 O at 2.00 Å, 3 N at 2.26 to 2.37 Å and 2 Si at 2.37 Å. A 4-fold site of Si is empty, 1.04 Å from the Si, 2.65 Å from the O and 3.96 Å from the Ge. A 3-fold site of N is empty, 2.48 Å from the Si, 2.08 Å from the O and 1.02 Å from the Ge. The two empty sites are 3.30 Å apart.", "energy_eV": {"HSE06": -3812.231}, "of_which_Kumagai_Oba_correction_eV": 4.882}], "search": {"charges_tried": [-5, -4, -3, -2, -1, 0, 1, 2, 3], "r2SCAN_relaxations_in_the_small_cell": 486, "r2SCAN_relaxations_in_the_main_cell": 42, "HSE06_relaxations": 21}, "host_crystal": {"lattice": "relaxed in r²SCAN", "primitive_cell_Å": ["0.0000 0.0000 -2.9056", "3.8027 -6.5865 0.0000", "-7.6055 0.0000 0.0000"], "atoms_Å": ["Si -4.0126 -3.9121 -2.1792", "Si 0.2099 -2.6744 -0.7264", "Si 1.3817 -5.4311 -0.7264", "Si -5.1844 -1.1554 -2.1792", "Si -2.2112 -1.5190 -2.1792", "Si -1.5916 -5.0676 -0.7264", "N -3.8027 -2.1955 -2.1792", "N 0.0000 -4.3910 -0.7264", "N -2.4278 -4.6168 -2.1792", "N -1.3750 -1.9697 -0.7264", "N -4.8211 -4.4109 -0.7264", "N 1.0184 -2.1756 -2.1792", "N 1.4094 -6.3806 -2.1792", "N -5.2121 -0.2059 -0.7264"], "static_permittivity_in_r2SCAN_xx_yy_zz": [7.7, 7.7, 7.7], "supercells": {"small": {"atoms": 84, "nearest_image_Å": 9.6}, "main": {"atoms": 168, "nearest_image_Å": 13.2, "matrix": [[0, 2, 1], [0, 1, -1], [-4, -1, 0]], "k_point": [0.105, -0.188, -0.292]}, "large": {"atoms": 336, "nearest_image_Å": 16.3}}}, "notes_on_the_results": {"notes_with_values_in_HSE06_unless_they_name_another_method": ["Ge_Si–O_N(-3) has more of the host's atoms off their sites than at +1, so its further carriers may be held by the rearranged host as much as by the defect.", "Ge_Si–O_N(-3) has more electrons than such parts usually hold, near the conduction band, so some may be the host's own.", "O_N(0) has more of the host's atoms off their sites than at +1, so its further carriers may be held by the rearranged host as much as by the defect.", "O_N(-1) has more of the host's atoms off their sites than at +1, so its further carriers may be held by the rearranged host as much as by the defect.", "O_N(-3) has more of the host's atoms off their sites than at +1, so its further carriers may be held by the rearranged host as much as by the defect.", "O_N(-3) has more electrons than such parts usually hold, near the conduction band, so some may be the host's own."]}, "run_times": ["search of many r²SCAN relaxations, four at a time, in the small cell, 12 runs (84 atoms): 576 to 2,508 s each on 16 vCPUs (AMD EPYC, Intel Xeon).", "r²SCAN relaxation, in the main cell, 45 runs: 40 to 148 s each on 8 vCPUs (AMD EPYC, Intel Xeon).", "HSE06 band edges, in the primitive cell (14 atoms): 13 s on 32 vCPUs (AMD EPYC).", "r²SCAN band edges, in the primitive cell, 2 runs (14 atoms): 4 to 16 s each on 32 vCPUs (AMD EPYC).", "HSE06 relaxation, in the main cell, 22 runs: 5 to 11 s each on one H100.", "r²SCAN relaxation, in the large cell: 35 s on 32 vCPUs (AMD EPYC).", "r²SCAN relaxation, in the large cell, 3 runs: 5 to 6 s each on one H100.", "PBE0 relaxation, in the main cell, 4 runs: 5 s each on one H100.", "PBE0 band edges, in the primitive cell (14 atoms): 11 s on 32 vCPUs (AMD EPYC)."]}